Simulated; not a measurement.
{"formula": "Gd2Zn6Ge3", "space_group": "P-62m", "property": "a calculation that gave no result", "of": {"calculation": "the Boltzmann equation for a magnet"}, "method": {"name": "An attempt at harmonic phonons and their coupling to each spin's electrons by linear response in PBEsol, without spin–orbit coupling, and then at the Boltzmann equation", "program": "dft"}, "notes": ["The remaining notes are on the crystal's structure and ground state.", "r²SCAN can choose the wrong magnetic order in a metal."], "structure": {"cell": {"a": 7.545, "c": 4.013}, "sites": [["Gd", "2c", "1/3", "2/3", 0], ["Zn", "3f", 0.1898, 0, 0], ["Zn", "3g", 0.7134, 0, 0.5], ["Ge", "3g", 0.3853, 0, 0.5]], "relaxed_in": "r²SCAN", "starting_structure": "a measured one from the Crystallography Open Database"}, "ground_state": {"method": "r²SCAN", "program": "dft", "energy_above_hull_meV_per_atom": 0, "magnetic_order": "antiferromagnetic"}, "notes_on_the_results": {"notes": ["No value is given. The calculation couldn't be completed. No larger mesh was tried, by our limits on a calculation's memory and time. For the linear response, the crystal was first relaxed again in PBEsol, where its volume is 2.4% smaller. The moments within its atoms' spheres are 2% below the ground state's. PBEsol treats the f electrons of Gd as ordinary band electrons, which is wrong where they are nearly localised."]}, "run_times": {"this_calculation": ["PBEsol single point (22 atoms, 3×3×3 k-mesh, spin-polarised): 21 s on 4 vCPUs (AMD EPYC).", "PBEsol single point (22 atoms, 7×7×7 k-mesh, spin-polarised): 23 s on 16 vCPUs (AMD EPYC).", "PBEsol relaxation (22 atoms, 5×5×5 k-mesh, spin-polarised, 5 steps): 20 s on 16 vCPUs (AMD EPYC).", "PBEsol DFPT electron–phonon coupling with its ground state and Boltzmann resistivity, stopped by an error (22 atoms, 4×4×4 k-mesh, 2×2×2 q-mesh, spin-polarised): 3.3 h on 60 vCPUs (Intel Xeon).", "Together these used 195 vCPU-hours."]}}